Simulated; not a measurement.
{"formula": "InIrBr6", "space_group": "C2", "property": "Mössbauer parameters", "of": {"nucleus": "193Ir"}, "method": {"name": "r²SCAN+rVV10", "program": "dft", "known_error": "These runs use's own PAW data, which differ from the ground state's."}, "notes": ["Spin–orbit coupling is left out, which can move the gradients at and beside In and Ir. In our tests it moved some heavy elements' by next to nothing, and Bi's in Bi₂Se₃ by over half.", "The remaining notes are on the crystal's structure and ground state.", "In our tests on compounds of Rh, Ir, Pd, Pt or Au with oxygen or a halogen, the gap in r²SCAN+rVV10 was typically 30 to 50% narrower than HSE06's, which may itself be too wide."], "values": {"sites": {"Ir": {"isomer_shift_mm_per_s": -1.85, "quadrupole_splitting_mm_per_s": -0.23, "Vzz_1e21_V_per_m2": -1.37, "asymmetry": 0.78, "Vzz_axis": "at 16° to its shortest bond (to Br)"}}}, "structure": {"cell": {"a": 6.59, "b": 11.373, "c": 6.475, "beta": 109.12}, "sites": [["In", "2a", 0, 0, 0], ["Ir", "2a", 0, 0.6664, 0], ["Br", "4c", 0.226, 0.8213, 0.2401], ["Br", "4c", 0.2324, 0.6651, 0.7648], ["Br", "4c", 0.2323, 0.5132, 0.2381]], "relaxed_in": "r²SCAN+rVV10", "starting_structure": "a calculated one from the Open Quantum Materials Database"}, "ground_state": {"method": "r²SCAN+rVV10", "program": "dft", "energy_above_hull_meV_per_atom": 0, "magnetic_order": "none"}, "notes_on_the_results": {"notes": ["The parameters are for atoms at rest. Velocities are for the γ ray of 73 keV. The splitting has the sign of eQVzz, for the ground level's tabulated quadrupole moment Q of +751 mb (Stone, IAEA, INDC(NDS)-0833, 2021).", "By Löwdin's projections in the DFT code, Ir's d orbitals hold 7.80 electrons, and dxy + dx²−y² − (dxz + dyz)/2 − dz² is −0.01, with z along the axis of Vzz. These counts move charge from anions to cations, so they compare only between sites with like neighbours, and to about 0.03 electron. A positive imbalance makes Vzz more positive, but uneven p orbitals, which aren't counted, often outweigh it.", "The isomer shift is against Ir metal, from the density at the nucleus by a straight line that is fitted to the measured shifts of 7 sites. So few sites make the known error itself unsure, and five of them are complex ions, which we calculated in salts of our own choice."]}, "run_times": {"this_property": ["r²SCAN+rVV10 single point with electric field gradients (8 atoms, 192 k-points): 42 s on 4 vCPUs (Intel Xeon).", "r²SCAN+rVV10 single point (8 atoms, 192 k-points): 21 s on 4 vCPUs (AMD EPYC).", "Together these used 4.2 vCPU-minutes."]}}